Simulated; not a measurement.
{"formula": "In0.945Sb0.055P", "space_group": "F-43m", "property": "random alloy", "of": {"alloy": "In1-xSbxP", "x": 0.055}, "method": {"name": "r²SCAN+rVV10 on a special quasirandom cell of 110 atoms, at 0 K and without the entropy of mixing; the gap is HSE06's without spin–orbit coupling, self-consistent on one k-point, plus what a dense mesh adds in the end members, and with degenerate band edges averaged", "program": "The DFT code, and icet 4.0 for the arrangement", "known_error": "In our tests on 14 alloys of tetrahedral semiconductors, the gap (with spin–orbit coupling, where that was calculated) was on average 0.2 eV narrower than the measured one (mostly at low temperature)."}, "notes": ["In our tests two codes' mixing energies differed by up to 1.3 meV per atom, which here would be 0.05 eV in the interaction parameter.", "The cell holds only 3 Sb atoms, so it is a rough stand-in for a random alloy.", "The distances are means over each shared site's 4 nearest atoms.", "The formation energy is relative to fcc In, rhombohedral Sb and black P (measured enthalpies usually start from red P or else from white P, which lies higher).", "Coordinates of k are in the reciprocal axes of the conventional cell."], "caution": "Some of these results are doubtful; see the notes after them.", "values": {"band_gap_eV": 0.71, "band_gap_with_spin_orbit_eV": null, "gap_type": null, "bowing_at_this_x_eV": null, "end_members_gaps_in_this_structure_eV": {"InP": 1.42}, "mixing_energy_meV_per_atom": 13.3, "interaction_parameter_eV_per_shared_site": 0.516, "formation_energy_eV_per_atom": -0.289, "density_g_per_cm3": 4.73, "volume_Å3_per_atom": 25.64, "volume_above_vegards_law_percent": -0.4, "mean_nearest_neighbour_distances_Å": {"In–P": 2.55, "Sb–P": 2.66}}, "structure": {"cell": {"a": 5.898}, "sites": [[{"In": 0.945, "Sb": 0.055}, "4a", 0, 0, 0], ["P", "4c", 0.25, 0.25, 0.25]], "relaxed_in": "r²SCAN+rVV10", "starting_structure": "one between the relaxed InP and SbP, both begun in the structure of InP, which is a measured one from the Crystallography Open Database"}, "ground_state": {"method": "r²SCAN+rVV10", "program": "dft", "energy_above_hull_meV_per_atom": 44}, "notes_on_the_results": {"notes": ["The valence top has only 6% of its weight near k = (0.11, 0.11, 0.11). So the gap is neither direct nor indirect, and may be that of an impurity level within InP's gap.", "The gap with spin–orbit coupling has no value, since the valence top's levels lie 0.15 eV apart in this cell, and the coupling moves them differently. Taken as it stands, the coupling's change of −0.06 eV would give 0.65 eV.", "The bowing has no value, since SbP has no gap in this structure.", "By a learned potential, SbP would distort in this structure and gain 340 meV per atom. Its energy and volume leave that out, while the alloy's cell was free to distort, so the mixing energy may be too low, and the departure from Vegard's law may be the distortion's.", "Among measured and predicted phases the hull is of InP (F-43m), P and Sb, and lies 31 meV per atom below the end members in this structure, from which the mixing energy is taken.", "The structure is the supercell's average, in InP's symmetry, and the atoms lie up to 0.74 Å from its sites. A learned potential took the relaxation's first steps, and DFT finished it."]}, "run_times": {"this_property": ["r²SCAN+rVV10 single point, 2 runs (2 atoms): 4 s (9×9×9 k-mesh) and 11 s (6×6×6 k-mesh, spin-polarised) on 4 vCPUs (Intel Xeon).", "r²SCAN+rVV10 relaxation (2 atoms, 6×6×6 k-mesh, 4 steps): 11 s on 4 vCPUs (Intel Xeon).", "r²SCAN+rVV10 single point with band energies, 2 runs (2 atoms, 6×6×6 k-mesh): 3 s (bands at 45 k-points) and 11 s (bands at 8 k-points) on 4 vCPUs (Intel Xeon).", "The learned potential PET-MAD, first guess at the structure, which DFT may not use (2 atoms): 22 s on 4 vCPUs (AMD EPYC).", "r²SCAN+rVV10 single point, 9 runs: from 4 s (2 atoms, 1,024 k-points, light settings) to 10 s (4 atoms, 512 k-points, spin-polarised, light settings) on 4 vCPUs (AMD EPYC), summing to 64 s.", "r²SCAN+rVV10 relaxation, 8 runs (2 atoms): from 6 s (8×8×8 k-mesh, spin-polarised, 2 steps) to 20 s (9×9×9 k-mesh, spin-polarised, 5 steps) on 4 vCPUs (AMD EPYC), summing to 1.8 min.", "r²SCAN+rVV10 relaxation (110 atoms, 2×2×2 k-mesh, 9 steps): 3.0 min on 16 vCPUs (AMD EPYC).", "r²SCAN+rVV10 single point with band energies, 2 runs (2 atoms): 5 s (55 k-points, bands at 7 k-points) and 6 s (9×9×9 k-mesh, bands at 132 k-points) on 4 vCPUs (AMD EPYC).", "r²SCAN+rVV10 single point with band energies (110 atoms, 1 k-point, bands at 5 k-points): 60 s on 16 vCPUs (AMD EPYC).", "The learned potential PET-MAD, relaxations of the shaken end members, with the choice of their supercell (110 atoms): 5.4 min on 4 vCPUs (AMD EPYC).", "HSE06 single point with band energies, 3 runs (2 atoms, bands at 7 k-points): from 7 s (7×7×7 k-mesh) to 9 s (6×6×6 k-mesh) on 16 vCPUs (AMD EPYC), summing to 23 s.", "icet and the learned potential PET-MAD, search for a special quasirandom structure, and its relaxation to start DFT from (110 atoms): 2.3 min on 4 vCPUs (AMD EPYC).", "r²SCAN+rVV10+SOC single point with band energies (2 atoms, 55 k-points, bands at 7 k-points): 7 s on 4 vCPUs (AMD EPYC).", "r²SCAN+rVV10+SOC single point with band energies (110 atoms, 1 k-point, bands at 2 k-points): 2.7 min on 16 vCPUs (AMD EPYC).", "HSE06 single point with unfolded bands (110 atoms, 1 k-point, bands at 2 k-points): 23 min on 32 vCPUs (AMD EPYC).", "Together these used 15 vCPU-hours.", "Its runs, timed or not, include those on its pure end members."]}}